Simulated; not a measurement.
{"formula": "Mg8PdSn2", "space_group": "Immm", "property": "orbital make-up of the electronic states", "method": {"name": "r²SCAN, with Löwdin's projections of the states", "program": "our DFT code", "known_error": "In our tests on 61 crystals, our DFT code and VASP agreed within 0.05 eV on a centre and 1 point on a share nine times in ten, but another choice of orbitals often changes a share by 10 to 60% of itself, and typically moves a centre by 0.1 eV, or by 0.3 for an early metal's d and 0.7 for a metal's p."}, "notes": ["Our DFT code projects the states on free atoms' orbitals, made orthogonal by Löwdin's method, and our own script averages over energy, so counts and shares are approximate.", "A shell's centre is the mean energy of the middle 80% of its filled states, over all its element's atoms, and its marks are the means around their 10% and 90% points. Its count includes its share of the bonds, so a formally empty shell has one too.", "Energies are from the Fermi level, and states are counted down to −12 eV, or −17 for Sn 5s and Sn 5p. A shell may have gaps between its marks, so its centre is a mean and needn't be a level. Weight in a distant band can pull a mark far out, and the centre too.", "Densities of states are of both spins, and are converged to about 5%, except beside narrow peaks and in dips. Those at the Fermi level are averaged over about 0.1 eV, so beside a steep edge they take in its tail.", "These states are calculated without spin–orbit coupling, which would split Sn 5p."], "caution": "Some of these results are doubtful; see the notes after them.", "structure": {"cell": {"a": 4.881, "b": 6.751, "c": 14.408}, "sites": [["Mg", "4g", 0, 0.2299, 0], ["Mg", "4i", 0, 0, 0.18], ["Mg", "8l", 0, 0.2441, 0.3651], ["Pd", "2b", 0, 0.5, 0.5], ["Sn", "4j", 0.5, 0, 0.3209]], "relaxed_in": "r²SCAN", "starting_structure": "a calculated one from the Alexandria database"}, "values": {"filled_shells": {"Pd 4d": {"electrons_per_atom": 9.7, "centre_eV": -3.47, "lower_mark_eV": -4.0, "upper_mark_eV": -2.7}, "Sn 5s": {"electrons_per_atom": 1.8, "centre_eV": -7.72, "lower_mark_eV": -9.1, "upper_mark_eV": -3.3}, "Sn 5p": {"electrons_per_atom": 4.4, "centre_eV": -2.89, "lower_mark_eV": -5.1, "upper_mark_eV": -0.8}}, "states_at_the_fermi_level_per_eV_per_atom": 0.29, "mean_states_per_eV_per_atom_in_ranges_from_the_fermi_level": {"−1.5 to 0 eV": 0.32, "−0.3 to 0 eV": 0.32, "0 to 0.3 eV": 0.27, "0 to 1.5 eV": 0.33}, "shares_at_the_fermi_level_percent": {"Sn 5p": 26, "Pd 4d": 3, "Sn 5s": 2, "the rest": 69}, "states_at_the_fermi_level_per_eV_per_atom_of_its_element": {"Pd 4d": 0.083, "Sn 5s": 0.033, "Sn 5p": 0.42}}, "ground_state": {"method": "r²SCAN", "program": "our DFT code", "energy_above_hull_meV_per_atom": 70, "magnetic_order": "none"}, "notes_on_the_results": {"notes": ["Within 1.5 eV of the Fermi level the density of states, per eV and atom and averaged over about 0.1 eV, is highest (0.47) at the upper end of that range. Within 1.5 eV of the Fermi level it is lowest (0.24) at +0.40 eV.", "The rest of the states lies in shells that aren't named, such as most elements' outer s, or in no orbital, as between the atoms. At the Fermi level it is so large that the named shells are a poor description. Most metals' empty p shells aren't projected on, so their neighbours' counts and shares take in part of that weight.", "The remaining notes are on the crystal's structure and ground state.", "The crystal's relaxation began in space group C2/m with 11 atoms in the primitive cell, and ended within 0.03 Å of the higher symmetry of space group Immm."]}, "run_times": {"this_property": ["Our DFT code, r²SCAN single point with density of states (11 atoms, 384 k-points, 2,156-point k-mesh for the density of states): 53 s on 16 vCPUs (AMD EPYC)."]}}